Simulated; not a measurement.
{"formula": "Mg4Au2In", "space_group": "R-3m", "property": "optical response and colour of a metal", "method": {"name": "r²SCAN", "program": "dft", "known_error": "In our tests on 21 metals, its reflectance near 633 nm missed the measured one by 4 percentage points in the median, but by 19 to 28 in copper, TiN and AuAl₂, and in an earlier test by 38 in VN."}, "notes": ["The spectrum is that of independent particles, without local fields or spin–orbit coupling. The free electrons' damping isn't calculated, but taken as 0.1 eV. The transitions between bands are smeared by 0.1 eV, and their lifetimes, which would smooth peaks and dips, are left out.", "A reflectance is a flat surface's at normal incidence, and the colour is that of its mirror reflection in daylight. They and ε are means over polarisations. The film is free-standing and has that mean ε, and the sunlight is AM1.5G. The sphere is far smaller than the wavelength, and a value for a range is a mean over photon energy. The dip is the lowest clear local minimum from 390 to 750 nm, and its place is only rough.", "r²SCAN puts the filled d bands of Au too high, so any transitions from them begin too low, in a true metal by some tenths of an eV.", "The lowest plasmon is taken as the first energy at which ε₁ rises through zero with an ε₂ under 2, or under 5 if that zero is sharp. The strongest peak of energy loss can lie far higher. Over 8 eV ε₁ often grazes zero, so the plasmon can be many eV wide, and another zero could have counted. Its energy hasn't been tested against measurement."], "values": {"unscreened_plasma_energy_of_free_electrons_eV": 6.65, "least_unscreened_plasma_energy_over_polarisations_eV": 5.87, "polarisation_of_plasmon_and_onset": "across c", "lowest_plasmon_eV": 9.75, "interband_onset_eV": null, "reflectance_percent": {"450 nm": 79, "550 nm": 78, "633 nm": 74, "650 nm": 72}, "permittivity_at_633_nm": {"ε1": -18, "ε2": 26}, "dip_in_reflectance": {"wavelength_nm": 690, "reflectance_percent": 70}, "interband_ε2": {"0.5 eV": 76, "0.75 eV": 58, "1 eV": 43, "1.25 eV": 30, "1.5 eV": 24, "2 eV": 25, "3 eV": 5.1, "5 eV": 2.9}, "plasmonic_quality_−ε1/ε2_at_633_nm": 0.7, "colour_CIELAB": {"L*": 91, "a*": -2, "b*": -1, "C*": 2}, "sunlight_absorbed_by_an_opaque_piece_percent": 22, "daylight_through_a_10_nm_film_percent": 18, "width_of_hyperbolic_range_eV": 0.0, "absorption_of_a_small_sphere_in_water_um2_per_um3": {"400 to 700 nm": 11, "700 to 1350 nm": 3.3}, "mean_interband_ε2_from_800_to_2500_nm": 44}, "structure": {"cell": {"a": 4.657, "c": 22.622}, "sites": [["Mg", "6c", 0, 0, 0.1317], ["Mg", "6c", 0, 0, 0.3888], ["Au", "6c", 0, 0, 0.2513], ["In", "3a", 0, 0, 0]], "relaxed_in": "r²SCAN", "starting_structure": "a calculated one from the Alexandria database"}, "ground_state": {"method": "r²SCAN", "program": "dft", "energy_above_hull_meV_per_atom": 34, "magnetic_order": "none"}, "notes_on_the_results": {"notes": ["The free electrons' plasma energy is 6.65 eV (7.0 across c and 5.9 along c). The plasmon is given for light polarised across c, where the crystal conducts best. With the transitions between bands, the lowest plasmon lies at 9.75 eV, where that polarisation's ε₁ rises through zero and ε₂, with the free electrons' part, is 1.2.", "Up to 8 eV, the mean ε₂ of the transitions between bands has a local peak of 80 at 0.4 eV. For light polarised across c, the ε₂ of the transitions between bands is already over 1 at 0.3 eV, the lowest energy that is looked at, so no onset is given. A clear window, in which it stays under 1 just above the plasmon, is looked for only where the plasmon lies under 5 eV.", "At 633 nm, depending on the polarisation, it reflects 71% across c and 79% along c, a contrast of 8 points.", "The absorption of a small sphere of it in water has no strong, clear peak between 0.5 and 5 eV, but rises to 171 μm² per μm³ by 5 eV. The sphere's plasmon needs ε₁ near −3.5 and a small ε₂."]}, "run_times": {"this_property": ["r²SCAN single point with independent-particle optics (7 atoms, 500 k-points, 89 bands, k·p interpolation between the k-points): 50 s on 4 vCPUs (AMD EPYC)."]}}